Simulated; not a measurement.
{"material": "amorphous Hf₅₃Sr₃₀Sc₁₇ oxide", "family": "amorphous high-κ oxides", "design": {"base": "Hf", "second": "Sr", "second_percent": 30, "third": "Sc", "third_percent": 17, "fourth": null, "fourth_percent": 0, "nitrogen": 0}, "nominal_atomic_percent": {"Hf": 20.27, "O": 61.76, "Sc": 6.5, "Sr": 11.47}, "method": "The learned potential PET-MAD-S 1.6 cooled 6 melts of about 99 atoms (starting temperature 4200 to 4400 K) at 93 to 97 K/ps, with its pressure corrected to DFT's, to 45% of their starting temperature, and then to 300 K in a few ps. r²SCAN+rVV10 then relaxed each glass's atoms and volume at 0 K. Springs kept the hot anions from pairing. So fast a quench leaves more disorder than a real glass has, and the composition may really crystallise or unmix. VASP then calculated the cells in r²SCAN+rVV10 at one k-point, without spin. A cell counts as relaxed if no force is over 0.15 eV/Å. A learned potential proposes how the ions follow a strain or a field, and directions in which it slides are pinned. That can leave one cell's modulus a fifth too high. The moduli are Voigt's averages, an upper bound. Neighbours are counted within 1.32 times the cation's usual distance to its three nearest anions, and their means are over the cations. The mean bond length averages each kind of bond's median. The formation energy is from the elements' crystals and molecules, whose runs had their own cutoff and k-meshes, with no correction. The electrons' responses are plain r²SCAN's. The spectrum is of independent electrons on a finer mesh, with the empty bands raised by HSE06's shift. Tauc's line is fitted where α is 30,000 to 200,000 per cm, and no gap is given where it ends well below the cells' lowest transitions. The index is at 633 nm, from ε∞ in a finite field, with that spectrum's dispersion.", "check_against_measurements": {"summary": "Against measurements on dense films and bulk glasses of oxides and oxynitrides, this method's mean error, and its root-mean-square error in a change, were: density 1% low and 5% (45 cases); Young's modulus 18% low and 21% (29 cases); index 1% high and 3% (34 cases); dielectric constant κ 3% low and 37% (76 cases); Tauc gap 13% low and 23% (31 cases, and 1 with no value). Over amorphous materials of all sorts, they were 1% high and 2% for 50 bond lengths, and 1% high and 13% for 53 coordination numbers. No formation energy or thermal conductivity was compared.", "properties": {"density": {"bar": "met", "least_change_taken_as_resolved": "12%"}, "Young's modulus": {"bar": "missed, with an error in a change of 21% (23% among films), against a bar of 11% and 64% for predicting no change", "least_change_taken_as_resolved": "26%"}, "refractive index": {"bar": "missed, with an error in a change of 4.1% among films, against a bar of 3.5% and 19% for predicting no change", "least_change_taken_as_resolved": "7%"}, "dielectric constant κ": {"bar": "missed, with an error in a change of 37% (45% among films), against a bar of 15% and 90% for predicting no change", "least_change_taken_as_resolved": "57%"}, "Tauc gap": {"bar": "missed, with an error in a change of 23%, against a bar of 9% and 39% for predicting no change", "least_change_taken_as_resolved": "26%"}, "mean bond length": {"bar": "missed, with an error in a change of 2.7% among films, against a bar of 2% and 22% for predicting no change", "least_change_taken_as_resolved": "4%"}, "mean coordination number": {"bar": "missed, with an error in a change of 13% (15% among films), against a bar of 10% and 69% for predicting no change", "least_change_taken_as_resolved": "17%"}}}, "density_g_per_cm3": {"mean": 7.024, "standard_error": 0.056, "cells": 6}, "youngs_modulus_gpa": {"mean": 112.712, "standard_error": 5.789, "cells": 6}, "refractive_index": {"mean": 1.969, "standard_error": 0.006, "cells": 4}, "static_dielectric_constant": {"mean": 16.891, "standard_error": 0.566, "cells": 4}, "tauc_gap_ev": {"mean": 5.53, "standard_error": 0.055, "cells": 4}, "mean_coordination": {"mean": 6.185, "standard_error": 0.034, "cells": 6}, "mean_bond_length_angstrom": {"mean": 2.249, "standard_error": 0.005, "cells": 6}, "formation_energy_ev_per_atom": {"mean": -3.65, "standard_error": 0.01, "cells": 6}, "reuss_lower_bound_on_youngs_modulus_gpa": 104.336, "neighbours": {"Hf": {"O": {"number": 5.909, "median_distance_angstrom": 2.081}}, "O": {"Hf": {"number": 1.948, "median_distance_angstrom": 2.081}, "Sc": {"number": 0.586, "median_distance_angstrom": 2.089}, "Sr": {"number": 1.292, "median_distance_angstrom": 2.576}}, "Sc": {"O": {"number": 5.658, "median_distance_angstrom": 2.089}}, "Sr": {"O": {"number": 6.971, "median_distance_angstrom": 2.576}}}, "spectrum": {"note": "Near and below the gap it includes the defect states that so fast a quench leaves.", "photon_energy_ev": [4.5, 5.0, 5.5, 6.0, 6.5, 7.0, 7.5, 8.0, 8.5], "epsilon_2": [0.0, 0.0, 0.033, 0.337, 1.331, 2.804, 3.977, 4.623, 4.83]}, "notes_on_the_results": {"remarks": ["HSE06's highest filled and lowest empty levels at Γ, which may be a defect's, lie 5.17, 5.50, 5.08, 5.07 eV apart in the cells. It puts the six levels on each side of the gap 1.13 eV further apart, on average, than r²SCAN does.", "Tauc's line is fitted to the cells' mean r²SCAN spectrum of independent electrons, raised by that much, where α is 30,000 to 200,000 cm⁻¹. α first reaches 10,000 cm⁻¹ at 5.70 eV and 100,000 cm⁻¹ at 6.30 eV.", "The cells' own indices are 1.974, 1.950, 1.976, 1.975, and those cells' mean density is 6.954 g/cm³."]}, "run_times": ["melt and quench on the learned potential PET-MAD-S 1.6 (with VASP's single points, to correct its pressure), 6 runs (97 to 102 atoms): 6,311 to 14,009 s each on 4 vCPUs (AMD EPYC).", "r²SCAN+rVV10 relaxation in VASP, 6 runs (97 to 102 atoms): 407 to 1,827 s each on 16 vCPUs (AMD EPYC).", "r²SCAN response to a field in VASP, 4 runs (97 to 102 atoms): 1,240 to 2,580 s each on 16 vCPUs (AMD EPYC, Intel Xeon).", "r²SCAN+rVV10 force constants in VASP, 4 runs (97 to 102 atoms): 781 to 2,306 s each on 16 vCPUs (AMD EPYC, Intel Xeon).", "r²SCAN+rVV10 elastic constants in VASP, 6 runs (97 to 102 atoms): 1,063 to 1,989 s each on 16 vCPUs (AMD EPYC, Intel Xeon).", "HSE06 levels in VASP, 4 runs (97 to 102 atoms): 262 to 451 s each on 16 vCPUs (AMD EPYC, Intel Xeon).", "r²SCAN optical spectrum in VASP, 4 runs (97 to 102 atoms): 1,198 to 1,616 s each on 16 vCPUs (AMD EPYC)."]}